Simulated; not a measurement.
{"formula": "Ta", "space_group": "P6_3/mmc", "property": "electric field gradients and quadrupole couplings", "method": {"name": "r²SCAN", "program": "dft", "known_error": "In our tests on 74 crystals, 83 quadrupole couplings of various elements lay typically 10% from the measured ones, and within 25% four times in five, though small ones can be far off."}, "notes": ["The gradients are for atoms at rest. Vzz is the tensor's principal value of largest size. A coupling is the size of eQVzz/h, for the isotope's tabulated quadrupole moment Q (Stone, IAEA, INDC(NDS)-0833, 2021). A site's number counts its element's sites in the structure's order.", "Spin–orbit coupling is left out, which can move the gradients at and beside Ta. In our tests it moved some heavy elements' by next to nothing, and Bi's in Bi₂Se₃ by over half."], "caution": "Some of these results are doubtful; see the notes after them.", "structure": {"cell": {"a": 5.446, "c": 8.67}, "sites": [["Ta", "2a", 0, 0, 0], ["Ta", "4f", "1/3", "2/3", 0.0621], ["Ta", "6h", 0.8294, 0.6588, 0.25]], "relaxed_in": "r²SCAN", "starting_structure": "a calculated one from the Open Quantum Materials Database"}, "values": {"sites": {"Ta1": {"Vzz_1e21_V_per_m2": 41.4, "asymmetry": 0.0, "Vzz_axis": "along c", "isotope": "181Ta", "quadrupole_coupling_size_MHz": 3170, "highest_NQR_line_MHz": 679}, "Ta2": {"Vzz_1e21_V_per_m2": 1.07, "asymmetry": 0.0, "Vzz_axis": "along c (towards a neighbouring Ta)", "isotope": "181Ta", "quadrupole_coupling_size_MHz": 82.0, "highest_NQR_line_MHz": 17.6}, "Ta3": {"Vzz_1e21_V_per_m2": 14.4, "asymmetry": 0.97, "isotope": "181Ta", "quadrupole_coupling_size_MHz": 1105, "highest_NQR_line_MHz": 213}}}, "ground_state": {"method": "r²SCAN", "program": "dft", "energy_above_hull_meV_per_atom": 96, "magnetic_order": "none"}, "notes_on_the_results": {"notes": ["At Ta2, a coarser mesh of k-points changes the gradient by 24%.", "At Ta3, a coarser mesh of k-points changes the gradient by 6%.", "By Löwdin's projections, Ta1's d orbitals hold 4.27 electrons, and dxy + dx²−y² − (dxz + dyz)/2 − dz² is −0.26, with z along the axis of Vzz; Ta2's d orbitals hold 3.88 electrons, and dxy + dx²−y² − (dxz + dyz)/2 − dz² is +0.05, with z along the axis of Vzz; Ta3's d orbitals hold 4.21 electrons, and dxy + dx²−y² − (dxz + dyz)/2 − dz² is −0.11, with z along the axis of Vzz. These counts move charge from anions to cations, so they compare only between sites with like neighbours, and to about 0.03 electron. A positive imbalance makes Vzz more positive, but uneven p orbitals, which aren't counted, often outweigh it.", "Where the asymmetry is near 1, Vzz's sign and axis say little.", "The remaining notes are on the crystal's structure and ground state.", "The crystal lies 96 meV per atom above another structure of this formula, a measured one (COD 2105715) in space group P-42_1m."]}, "run_times": {"this_property": ["r²SCAN single point with electric field gradients (12 atoms, 1,152 k-points): 24 s on 16 vCPUs (Intel Xeon).", "r²SCAN single point with electric field gradients (12 atoms, 486 k-points): 9 s on 4 vCPUs (AMD EPYC).", "r²SCAN single point (12 atoms, 486 k-points): 27 s on 4 vCPUs (Intel Xeon).", "Together these used 8.8 vCPU-minutes."]}}